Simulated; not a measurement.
{"formula": "BaTa2F11", "space_group": "Ibam", "property": "magnetic moments under pressure", "method": {"name": "r²SCAN, from cells of slightly less and more volume with the shape and atoms relaxed, at 0 K", "program": "dft", "known_error": "In our tests of r²SCAN on three strongly magnetic metals, the net moment's fall with pressure was within 12% of the measured one in two of them, but three times too small in YFe₂, and in 29 crystals whose d ln m/d ln V was 1 or more, another meta-GGA found no magnetic order in half, and typically differed by a factor of two in the rest."}, "notes": ["The values leave out spin–orbit coupling.", "The remaining notes are on the crystal's structure and ground state.", "Without a U, r²SCAN can turn an insulating oxide or halide with moments into a metal.", "r²SCAN can give a metal moments that are too large, or that the real one lacks, and can choose the wrong order."], "caution": "Some of these results are doubtful; see the notes after them.", "values": {"log_moment_slope_with_log_volume": 0.02, "hydrostatic_bulk_modulus_GPa": 54.9}, "structure": {"cell": {"a": 7.677, "b": 10.112, "c": 12.161}, "sites": [["Ba", "4a", 0, 0, 0.25], ["Ta", "8j", 0.1288, 0.3211, 0], ["F", "4d", 0.5, 0, 0], ["F", "8j", 0.1387, 0.7165, 0], ["F", "16k", 0.0943, 0.197, 0.1199], ["F", "16k", 0.2472, 0.0765, 0.3897]], "relaxed_in": "r²SCAN", "starting_structure": "a calculated one from the Alexandria database"}, "ground_state": {"method": "r²SCAN", "program": "dft", "energy_above_hull_meV_per_atom": 81, "magnetic_order": "ferromagnetic", "kind_of_order_is_decided_in_this_method": false}, "notes_on_the_results": {"notes": ["With 2% less and more volume (steps of 0.02 in ln V), and the shape and atoms relaxed, in the same magnetic order, the pressure changes by +1.14 and −1.05 GPa, which is a bulk modulus of 54.9 GPa. Each 1% of volume changes a by 0.19%, b by 0.15% and c by 0.66%.", "The integral of the spin density's size, which is 0.08 μB per atom, changes by −0.03% when squeezed and by +0.04% when stretched, so d ln m/d ln V is 0.02. The net moment doesn't change.", "Its elastic constants didn't settle whether the structure is mechanically stable, and these results are for it with its symmetry kept.", "The remaining notes are on the crystal's structure and ground state.", "The magnetic order is undecided, since the lowest states are too close to rank with confidence."]}, "run_times": {"this_property": ["r²SCAN relaxation in a fixed cell, 6 runs (28 atoms, 240 k-points, spin-polarised): from 47 s (4 steps) to 2.7 min (5 steps) on 16 vCPUs, summing to 7.9 min."]}}